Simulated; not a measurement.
{"material": "amorphous SiO₂/largely crystalline HfO₂ with an oxide layer of Ga", "family": "dipole layers between amorphous silica and largely crystalline hafnia", "design": {"dopant": "Ga", "codopant": null, "share": 50}, "added_cations_1e14_per_cm2": {"Ga": 7.26}, "method": "Learned potentials made this structure. NEP89 quenched the two films, and PET-MAD relaxed them, and then, with every mass set to 25 u, melted the middle of the stack at 5000 K, held it at 3200 K for 4.5 ps, cooled it to 1400 K in 9 ps and then to 100 K, and relaxed it. r²SCAN at 500 eV (PAW, Γ point, dipole correction) then relaxed it for up to 12 steps, towards 0.12 eV/Å. Atoms tagged 0 stayed where the potentials put them, and those tagged 2 moved as one body. The undoped stacks' and crystalline oxides' values were calculated beforehand in the DFT code, with the same PAW files. A threshold shift is the vacuum step of a blank, which is the same stack with a layer of HfO₂, less this stack's.", "check_against_measurements": "This method missed its check: for six elements, differences between mean shifts were 0.32 V off, where 0.25 was allowed and predicting no change gives 0.44. That supports a large change's direction, and not its size. The other quantities are unchecked. No measured shift was compared for Ga.", "limits": "There is no silicon channel, gate metal or fixed charge, and the layer was put at the interface by hand. The potentials have no explicit long-range electrostatics. PET-MAD's energies favour large dipoles more than r²SCAN's do, so it probably exaggerates differences between layers. The slab's free faces can set its gap. The melt's height is fixed by an assumed volume for each oxide, which the added thickness mostly repeats.", "note": "This is one small glass. Its step scatters from glass to glass by 0.6 to 1.2 V, depending on the layer, so only the mean of many is a prediction. A state's shares are as the DFT code divides it among the atoms, and another division would give other shares.", "zero_of_the_shifts": "The blank only adds HfO₂ to HfO₂, which should shift nothing, yet its vacuum step lies 0.26 ± 0.05 V from that of the stack with no layer, for an unknown cause. So the zero of these shifts is unsure by about that much, and those from the blank were mostly more negative than the measured ones.", "threshold_shift_of_all_cells_V": {"mean": 0.137, "standard_error": 0.067, "cells": 128, "mean_from_the_stack_with_no_layer": 0.402}, "r2SCAN": {"vacuum_step_hafnia_less_silica_eV": -1.428, "slab_gap_eV": 3.948, "highest_filled_state_shares": {"O": 0.94, "Si": 0.03, "Hf": 0.0, "Ga": 0.03}, "lowest_empty_state_shares": {"O": 0.53, "Si": 0.04, "Hf": 0.07, "Ga": 0.36}, "threshold_shift_V": 0.373, "largest_force_left_eV_per_angstrom": 0.248, "dopants": {"Ga": {"effective_coordination_number": 3.85, "oxygen_bond_angstrom": 1.842, "share_of_its_oxygens_on_Si": 0.44, "share_of_its_oxygens_on_Hf": 0.52}}, "Si_O_Si_bridges": 42, "oxygens_on_one_Si": 12, "O_O_bonds": 0}, "structure_from_the_learned_potentials": {"cell_angstrom": [10.5, 10.5, 29.0], "elements": "O Si O O O Si Si Si Si O O Si O O Si O O Si O O O Si O O O O O Si Si Si O O O O O Si O Si O Si O O O Si Si O O O Si Si O O Si O Si O O O O O O Si O O Si O O O O O O Si Hf O O Hf O Hf O Hf O O Hf O Hf O O O O O Hf Hf Hf O O Hf O O O Hf O Hf O Hf O O O O Hf Hf Hf Hf O Hf O O O Hf O O O O O Hf O Hf O O O O Hf O O O O Hf O O O O O Hf O O O O O O Ga O O O Ga Ga O O Ga O Ga Ga Ga O Ga O", "tags": "00010110100001111010110111100011010001011100000110011110100001100101011122221121112222111111222122112222111122111222211221212211111221112122221111111111111111111111", "positions_angstrom": [[9.705, 2.914, 5.565], [5.353, 4.503, 6.975], [2.316, 9.972, 6.089], [6.175, 3.417, 10.753], [0.91, 6.389, 7.905], [9.276, 7.704, 12.467], [6.032, 2.978, 13.843], [0.956, 6.766, 6.306], [1.77, 7.033, 13.257], [6.154, 0.969, 8.171], [7.594, 1.298, 6.003], [10.492, 2.656, 8.715], [0.578, 3.699, 7.619], [7.028, 8.559, 10.319], [4.8, 2.614, 11.191], [1.67, 7.431, 10.204], [2.358, 9.956, 10.376], [9.18, 1.547, 6.341], [5.427, 0.036, 10.534], [6.654, 5.392, 6.596], [1.082, 3.382, 11.951], [2.71, 8.454, 10.938], [1.204, 1.643, 9.093], [0.881, 0.071, 13.07], [0.179, 7.17, 12.975], [5.377, 2.019, 12.646], [9.14, 4.275, 12.325], [7.882, 5.614, 7.602], [3.874, 9.891, 6.626], [2.011, 6.292, 9.091], [2.279, 5.659, 12.556], [6.792, 5.915, 10.625], [5.508, 2.968, 6.458], [4.216, 7.995, 10.723], [10.183, 0.298, 5.992], [0.75, 9.684, 6.555], [4.953, 0.424, 5.923], [7.742, 7.243, 9.932], [9.308, 1.839, 7.94], [2.251, 4.426, 11.51], [10.353, 10.366, 10.554], [3.671, 3.676, 11.646], [0.666, 5.363, 5.483], [6.073, 1.426, 6.605], [3.725, 6.947, 6.788], [9.153, 5.271, 6.757], [5.13, 4.514, 8.596], [2.068, 4.908, 9.943], [9.993, 3.113, 11.654], [10.303, 4.247, 6.298], [4.221, 5.457, 6.331], [9.842, 3.252, 10.044], [1.098, 0.052, 9.531], [1.772, 9.776, 15.929], [6.34, 4.565, 9.684], [3.804, 10.355, 8.19], [9.505, 1.646, 12.205], [2.442, 7.147, 5.852], [4.506, 8.368, 6.551], [0.769, 9.697, 8.188], [0.193, 8.203, 6.089], [7.405, 1.111, 15.87], [7.202, 2.091, 14.593], [7.91, 7.113, 8.252], [4.909, 0.551, 9.14], [2.441, 8.334, 12.551], [7.689, 4.542, 8.823], [4.236, 1.941, 9.825], [3.37, 6.848, 8.385], [6.954, 1.566, 17.395], [9.029, 7.091, 10.942], [10.088, 0.11, 12.137], [0.776, 6.573, 23.079], [0.768, 2.571, 21.51], [0.776, 5.096, 21.695], [4.274, 1.319, 23.091], [9.055, 1.161, 19.274], [2.406, 10.067, 18.052], [2.526, 5.422, 23.511], [0.479, 1.976, 19.411], [5.898, 3.768, 19.842], [7.208, 6.024, 16.444], [6.024, 3.982, 21.985], [6.026, 0.171, 23.517], [0.772, 1.316, 23.09], [7.772, 10.35, 21.696], [4.939, 3.257, 14.993], [2.611, 3.752, 19.793], [3.655, 0.799, 14.627], [5.841, 1.152, 19.557], [6.065, 5.175, 17.824], [4.159, 2.349, 19.395], [7.775, 6.572, 23.081], [4.271, 7.82, 21.503], [0.774, 10.351, 21.689], [9.56, 4.747, 18.105], [2.523, 2.613, 23.465], [7.769, 2.572, 21.505], [7.739, 9.388, 17.97], [5.854, 10.306, 18.029], [6.027, 7.862, 23.459], [7.774, 1.321, 23.089], [4.275, 10.347, 21.702], [2.524, 3.98, 21.989], [1.349, 8.246, 17.759], [0.852, 5.706, 18.151], [2.416, 1.213, 19.452], [9.518, 3.642, 19.865], [6.024, 9.234, 21.987], [9.523, 9.237, 21.975], [3.542, 2.518, 16.051], [2.733, 5.034, 18.234], [9.122, 9.321, 12.563], [4.275, 6.567, 23.086], [2.518, 7.865, 23.456], [9.517, 2.616, 23.467], [7.77, 7.822, 21.496], [0.744, 7.389, 19.413], [0.33, 3.088, 17.751], [9.525, 5.427, 23.509], [4.274, 5.096, 21.696], [9.736, 4.755, 15.938], [9.525, 7.867, 23.446], [4.307, 7.644, 19.353], [4.271, 2.568, 21.506], [2.523, 9.233, 21.981], [2.63, 6.497, 19.721], [4.412, 3.618, 17.752], [9.65, 8.86, 19.865], [5.976, 9.018, 19.818], [7.853, 7.943, 19.421], [9.526, 0.172, 23.507], [6.024, 5.421, 23.509], [2.57, 9.018, 19.835], [7.704, 3.934, 17.985], [7.496, 2.465, 19.357], [2.52, 0.17, 23.51], [6.292, 6.561, 19.227], [7.774, 5.099, 21.694], [0.776, 7.821, 21.492], [6.021, 2.613, 23.46], [9.522, 3.984, 21.99], [0.521, 0.308, 18.129], [4.285, 9.025, 17.838], [6.46, 4.434, 13.369], [1.984, 7.042, 14.845], [2.376, 4.215, 16.355], [8.214, 6.779, 13.427], [9.252, 10.494, 17.767], [3.982, 1.071, 17.506], [4.274, 6.24, 17.779], [8.93, 0.635, 16.054], [8.673, 6.369, 15.384], [1.79, 0.428, 14.534], [6.206, 10.442, 15.757], [9.222, 6.478, 19.107], [5.102, 10.303, 14.243], [5.724, 9.115, 13.157], [7.671, 5.269, 12.389], [0.952, 8.076, 15.933], [0.675, 3.59, 15.932], [9.674, 7.765, 15.892], [5.6, 8.969, 11.36], [1.583, 2.144, 15.253]]}, "structure_after_r2SCAN": {"cell_angstrom": [10.5, 10.5, 29.0], "elements": "O Si O O O Si Si Si Si O O Si O O Si O O Si O O O Si O O O O O Si Si Si O O O O O Si O Si O Si O O O Si Si O O O Si Si O O Si O Si O O O O O O Si O O Si O O O O O O Si Hf O O Hf O Hf O Hf O O Hf O Hf O O O O O Hf Hf Hf O O Hf O O O Hf O Hf O Hf O O O O Hf Hf Hf Hf O Hf O O O Hf O O O O O Hf O Hf O O O O Hf O O O O Hf O O O O O Hf O O O O O O Ga O O O Ga Ga O O Ga O Ga Ga Ga O Ga O", "tags": "00010110100001111010110111100011010001011100000110011110100001100101011122221121112222111111222122112222111122111222211221212211111221112122221111111111111111111111", "positions_angstrom": [[9.705, 2.914, 5.565], [5.353, 4.503, 6.975], [2.316, 9.972, 6.089], [6.13, 3.396, 10.736], [0.91, 6.389, 7.905], [9.116, 7.799, 12.352], [5.859, 3.148, 13.772], [0.956, 6.766, 6.306], [1.594, 7.067, 13.215], [6.154, 0.969, 8.171], [7.594, 1.298, 6.003], [10.492, 2.656, 8.715], [0.578, 3.699, 7.619], [6.894, 8.551, 10.26], [4.718, 2.634, 11.138], [1.609, 7.428, 10.181], [2.235, 9.974, 10.414], [9.18, 1.547, 6.341], [5.414, 0.09, 10.555], [6.654, 5.392, 6.596], [0.995, 3.372, 11.928], [2.618, 8.464, 10.928], [1.204, 1.643, 9.093], [0.677, 0.009, 12.811], [0.023, 7.28, 12.853], [5.26, 2.035, 12.632], [9.065, 4.345, 12.277], [7.882, 5.614, 7.602], [3.874, 9.891, 6.626], [2.011, 6.292, 9.091], [2.106, 5.652, 12.582], [6.718, 5.928, 10.573], [5.508, 2.968, 6.458], [4.119, 8.033, 10.645], [10.183, 0.298, 5.992], [0.75, 9.684, 6.555], [4.953, 0.424, 5.923], [7.655, 7.263, 9.883], [9.308, 1.839, 7.94], [2.162, 4.435, 11.514], [10.157, 10.433, 10.384], [3.596, 3.694, 11.64], [0.666, 5.363, 5.483], [6.073, 1.426, 6.605], [3.725, 6.947, 6.788], [9.153, 5.271, 6.757], [5.13, 4.514, 8.596], [2.038, 4.914, 9.948], [9.899, 3.164, 11.608], [10.303, 4.247, 6.298], [4.221, 5.457, 6.331], [9.816, 3.31, 10.001], [1.02, 0.066, 9.518], [1.431, 10.023, 15.622], [6.332, 4.551, 9.674], [3.804, 10.355, 8.19], [9.335, 1.71, 12.107], [2.442, 7.147, 5.852], [4.506, 8.368, 6.551], [0.769, 9.697, 8.188], [0.193, 8.203, 6.089], [7.093, 1.225, 15.661], [7.074, 2.352, 14.497], [7.91, 7.113, 8.252], [4.909, 0.551, 9.14], [2.373, 8.309, 12.531], [7.689, 4.542, 8.823], [4.183, 1.948, 9.778], [3.37, 6.848, 8.385], [6.545, 1.697, 17.137], [8.955, 7.126, 10.849], [9.848, 0.158, 11.955], [0.176, 6.851, 22.648], [0.168, 2.849, 21.08], [0.176, 5.374, 21.265], [3.674, 1.597, 22.661], [8.551, 1.378, 19.005], [1.88, 10.353, 17.701], [1.926, 5.701, 23.081], [-0.065, 2.278, 18.992], [5.353, 4.057, 19.41], [7.182, 6.464, 16.729], [5.424, 4.26, 21.554], [5.426, 0.449, 23.087], [0.173, 1.594, 22.66], [7.172, 10.628, 21.266], [4.697, 3.451, 14.839], [1.986, 4.015, 19.341], [3.261, 1.139, 14.244], [5.256, 1.415, 19.184], [5.484, 5.323, 17.676], [3.572, 2.589, 18.991], [7.175, 6.85, 22.651], [3.671, 8.098, 21.073], [0.174, 10.629, 21.259], [8.904, 5.068, 17.709], [1.923, 2.891, 23.035], [7.17, 2.851, 21.075], [7.118, 9.514, 17.583], [5.318, 10.521, 17.671], [5.427, 8.14, 23.028], [7.174, 1.599, 22.659], [3.675, 10.625, 21.272], [1.924, 4.259, 21.559], [0.78, 8.547, 17.438], [0.245, 5.991, 17.681], [1.883, 1.478, 19.113], [8.908, 3.894, 19.439], [5.424, 9.512, 21.556], [8.924, 9.515, 21.545], [3.085, 2.782, 15.655], [2.14, 5.314, 17.792], [8.866, 9.399, 12.384], [3.675, 6.845, 22.656], [1.918, 8.143, 23.026], [8.917, 2.895, 23.037], [7.17, 8.1, 21.066], [0.163, 7.602, 19.029], [-0.301, 3.372, 17.329], [8.926, 5.706, 23.079], [3.674, 5.374, 21.266], [9.216, 5.019, 15.538], [8.925, 8.146, 23.016], [3.714, 7.902, 18.954], [3.671, 2.847, 21.076], [1.923, 9.511, 21.551], [2.038, 6.738, 19.3], [3.839, 3.885, 17.387], [9.041, 9.156, 19.305], [5.401, 9.247, 19.414], [7.239, 8.022, 18.948], [8.926, 0.451, 23.076], [5.425, 5.699, 23.079], [2.034, 9.276, 19.455], [7.111, 4.089, 17.544], [6.991, 2.649, 18.956], [1.92, 0.449, 23.08], [5.633, 6.745, 19.036], [7.174, 5.378, 21.263], [0.177, 8.1, 21.062], [5.421, 2.892, 23.03], [8.923, 4.262, 21.56], [0.023, 0.604, 17.798], [3.733, 9.273, 17.447], [6.268, 4.572, 13.209], [1.67, 7.139, 14.813], [1.849, 4.442, 15.932], [7.98, 6.92, 13.253], [8.783, 10.492, 17.673], [3.431, 1.357, 17.123], [3.761, 6.463, 17.41], [8.545, 0.637, 15.911], [8.332, 6.708, 15.23], [1.441, 0.67, 14.239], [5.773, 10.741, 15.416], [8.745, 6.65, 19.001], [4.767, 10.697, 13.84], [5.384, 9.264, 13.086], [7.588, 5.326, 12.314], [0.575, 8.357, 15.612], [0.138, 3.807, 15.56], [9.294, 8.176, 15.458], [5.494, 8.979, 11.325], [1.098, 2.367, 14.892]]}, "run_times": ["melt and quench of 2 cells with the learned potential PET-MAD, 64 runs (164 atoms): 2,658 to 6,344 s each on 4 vCPUs (AMD EPYC, Intel Xeon).", "r²SCAN relaxation, 128 runs (164 atoms): 89 to 1,094 s each on 16 vCPUs (AMD EPYC, Intel Xeon).", "HSE06 single point, 4 runs (164 atoms): 358 to 728 s each on 16 vCPUs (AMD EPYC, Intel Xeon)."]}